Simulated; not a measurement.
{"formula": "LaSiF", "space_group": "Cmcm", "property": "relaxed structure and formation energy", "method": {"name": "r²SCAN", "program": "dft", "known_error": "On oxides and halides in our tests, it missed measured formation enthalpies by 0.07 eV per atom and volumes by 1% on average. Its competing phases and elements may have used any of our builds. Put on one zero, their energies agreed within 0.13 meV per atom in nine of ten, but about one magnetic run in fifty ended in another state."}, "notes": ["A learned potential took the relaxation's first steps, and DFT finished it. No distortion of lower symmetry was looked for, except any that an order of spins or orbitals brings, so the crystal may be unstable against one.", "The hull is built from a list of measured and predicted phases of these elements, in the same method. Most of those were relaxed by a learned potential and then loosely by DFT, which in a few left the potential's cell as it was.", "The states at the Fermi level are averaged over about 0.1 eV.", "The formation energy is relative to double hcp La, diamond Si and F₂ molecules.", "Our list of phases has no other structure of this formula, so none was compared."], "caution": "Some of these results are doubtful; see the notes after them.", "structure": {"cell": {"a": 4.12, "b": 14.237, "c": 3.959}, "sites": [["La", "4c", 0, 0.1373, 0.25], ["Si", "4c", 0, 0.4553, 0.25], ["F", "4c", 0, 0.7453, 0.25]], "relaxed_in": "r²SCAN", "before_relaxation": {"source": "a calculated one from the Alexandria database", "space_group": "Cmcm", "cell": {"a": 4.109, "b": 14.291, "c": 3.968}, "sites": [["La", "4c", 0, 0.1363, 0.25], ["Si", "4c", 0, 0.455, 0.25], ["F", "4c", 0, 0.7455, 0.25]]}}, "values": {"formation_energy_eV_per_atom": -2.443, "energy_above_hull_meV_per_atom": 0, "cohesive_energy_eV_per_atom": 5.6, "band_gap_eV": 0.0, "states_at_fermi_level_per_eV_per_atom": 0.19, "unenhanced_sommerfeld_coefficient_mJ_per_K2_per_mol_of_atoms": 0.45, "density_g_per_cm3": 5.32, "volume_Å3_per_atom": 19.35, "magnetic_order": "none", "dimensions_of_bonding": 3, "is_polar": false, "nearest_neighbours_Å": {"Si–Si": 2.35, "La–F": 2.57}, "neighbours": {"La": "4 F (2 at 2.57 and 2 at 2.59 Å), 6 Si (4 at 3.15 and 2 at 3.31 Å) and 2 La at 3.96 Å", "Si": "2 Si at 2.35 Å (115° apart) and 6 La (4 at 3.15 and 2 at 3.31 Å)", "F": "4 La (2 at 2.57 and 2 at 2.59 Å) [FLa₄ tetrahedron, angles 100 to 113°]"}, "lowest_mixture_of_other_formulas": [{"formula": "LaF3", "space_group": "P-3c1", "share_of_atoms": 0.444, "formation_energy_eV_per_atom": -4.508, "structure_is_from": "the Materials Project"}, {"formula": "La3Si5", "space_group": "P-62c", "share_of_atoms": 0.296, "formation_energy_eV_per_atom": -0.753, "structure_is_by_analogy": true}, {"formula": "La3Si4", "space_group": "Immm", "share_of_atoms": 0.259, "formation_energy_eV_per_atom": -0.783, "structure_is_from": "Alexandria"}], "energy_above_that_mixture_meV_per_atom": -13}, "notes_on_the_results": {"notes": ["Through its 4 F, La shares edges with 4 La, and corners with 4 La (La–F–La 100 to 107°). That count leaves out Si.", "No lower state came from starting with parallel spins.", "It has no gap, as the valence and conduction bands overlap, by at least 0.34 eV.", "Its bands, in r²SCAN, touch or overlap only slightly, and that functional can close a real gap."]}, "run_times": {"relaxation_and_ground_state": ["The learned potential PET-MAD, first guess at the structure, which DFT may not use (6 atoms): 16 s on 4 vCPUs (AMD EPYC).", "r²SCAN single point, 5 runs (6 atoms): from 7 s (280 k-points, light settings) to 15 s (792 k-points) on 4 vCPUs (AMD EPYC), summing to 60 s.", "r²SCAN relaxation (6 atoms, 336 k-points, 6 steps): 16 s on 4 vCPUs (AMD EPYC).", "r²SCAN single point with band energies, 2 runs (6 atoms, 400 k-points): 8 s (bands at 296 k-points) and 12 s (bands at 1,041 k-points) on 16 vCPUs (AMD EPYC).", "r²SCAN single point with band energies, 2 runs (6 atoms, 400 k-points): 11 s (bands at 34 k-points) and 13 s (bands at 67 k-points) on 4 vCPUs (AMD EPYC).", "Together these used 13 vCPU-minutes."]}}